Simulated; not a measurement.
{"formula": "C11H8O3", "space_group": "C2/c", "property": "band gap", "method": {"name": "HSE06, without phonons or spin–orbit coupling, but for the values that name the coupling", "program": "dft", "known_error": ""}, "notes": ["HSE06's band edges were sought on its k-mesh, at points where the ground state's bands lie at or near their edges, and where its own levels pointed to a narrower gap. So a place that symmetry doesn't fix is usually taken from those bands, and is only rough.", "Coordinates of k are in the reciprocal axes of the conventional cell."], "structure": {"cell": {"a": 7.846, "b": 14.315, "c": 7.523, "beta": 91.87}, "sites": [["C", "4e", 0, 0.175, 0.25], ["C", "8f", 0.0001, 0.3478, 0.5055], ["C", "8f", 0.0685, 0.3266, 0.3265], ["C", "8f", 0.1494, 0.3906, 0.9763], ["C", "8f", 0.224, 0.3842, 0.2933], ["C", "8f", 0.259, 0.4137, 0.13], ["H", "8f", 0.0841, 0.3298, 0.6174], ["H", "8f", 0.1279, 0.0447, 0.8903], ["H", "8f", 0.1924, 0.41, 0.8461], ["H", "8f", 0.1931, 0.101, 0.592], ["O", "4e", 0, 0.0907, 0.25], ["O", "8f", 0.1219, 0.2269, 0.329]], "relaxed_in": "r²SCAN+rVV10", "starting_structure": "a measured one from the Crystallography Open Database"}, "values": {"band_gap_eV": 3.01, "gap_type": "indirect, but nearly direct", "valence_top_at": "near k = (0.43, 0, 0.15)", "conduction_bottom_at": "Γ", "least_direct_gap_eV": 3.04, "least_direct_gap_at": "near k = (0.34, 0, 0.15)", "band_gap_with_spin_orbit_eV": 3.01}, "ground_state": {"method": "r²SCAN+rVV10", "program": "dft", "energy_above_hull_meV_per_atom": 318, "band_gap_eV": 2.14, "magnetic_order": "none"}, "notes_on_the_results": {"notes": ["Spin–orbit coupling doesn't change the gap in r²SCAN on this structure, and so is taken not to change HSE06's.", "The remaining notes are on the crystal's structure and ground state.", "Its volume ends 6% smaller than in the measured structure from which it began. The calculation leaves out thermal and zero-point expansion."]}, "run_times": {"this_property": ["HSE06 single point with band energies (44 atoms, 3×3×3 k-mesh, bands at 7 k-points): 31 s on 16 vCPUs (AMD EPYC).", "r²SCAN single point (44 atoms, 3×3×3 k-mesh): 11 s on 4 vCPUs (AMD EPYC).", "r²SCAN single point (44 atoms, 90 k-points): 8 s on 16 vCPUs (AMD EPYC).", "r²SCAN single point with band energies, 3 runs (44 atoms, 3×3×3 k-mesh): from 6 s (bands at 15 k-points) to 10 s (bands at 45 k-points) on 16 vCPUs, summing to 23 s.", "r²SCAN+SOC single point with band energies (44 atoms, 3×3×3 k-mesh, with a search for the band edges over many further k-points): 19 s on 16 vCPUs (AMD EPYC).", "Together these used 22 vCPU-minutes.", "Of these, the runs added for a study of the band edges with spin–orbit coupling (methods run: r²SCAN, r²SCAN+SOC) used 14 vCPU-minutes.", "A calculation may also rest on runs that weren't added for it."]}}